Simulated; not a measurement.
{"formula": "Ti2AlSn3", "space_group": "Amm2", "property": "relaxed structure and formation energy", "method": {"name": "r²SCAN", "program": "dft", "known_error": "On alloys and other crystals with few anions or none in our tests, it missed measured formation enthalpies by 0.05 eV per atom and volumes by 1.5% on average. Its competing phases and elements may have used any of our builds. Put on one zero, their energies agreed within 0.13 meV per atom in nine of ten, but about one magnetic run in fifty ended in another state."}, "notes": ["A learned potential took the relaxation's first steps, and DFT finished it. No distortion of lower symmetry was looked for, except any that an order of spins or orbitals brings, so the crystal may be unstable against one.", "The values with spin–orbit coupling rest on a further run, with no atom moved. All the others leave it out.", "The hull is built from a list of measured and predicted phases of these elements, in the same method. Most of those were relaxed by a learned potential and then loosely by DFT, which in a few left the potential's cell as it was.", "In our tests the cohesive energies of 22 transition metals missed by 0.4 eV per atom on average, and a compound carries its elements' errors in proportion.", "The states at the Fermi level are averaged over about 0.1 eV.", "A label such as Ti1 counts that element's sites, in the structure's order.", "The formation energy is relative to ω-Ti (lower in r²SCAN than its usual form), fcc Al and grey Sn.", "Our list of phases has no other structure of this formula, so none was compared.", "r²SCAN puts grey tin, the reference for Sn, about 0.1 eV per atom too far below white tin, the metal (against the real difference in Mehl et al., arXiv:2010.07168). So a metal's formation energy can be about 0.1 eV too high for each Sn atom, as our fit to measured intermetallics also finds, with a wide scatter. That changes its energy above the hull only where elemental Sn is a competing phase."], "values": {"formation_energy_eV_per_atom": -0.229, "energy_above_hull_meV_per_atom": 79, "cohesive_energy_eV_per_atom": 4.02, "band_gap_eV": 0.0, "states_at_fermi_level_per_eV_per_atom": 0.38, "unenhanced_sommerfeld_coefficient_mJ_per_K2_per_mol_of_atoms": 0.9, "density_g_per_cm3": 6.73, "volume_Å3_per_atom": 19.7, "magnetic_order": "none", "formation_energy_with_spin_orbit_eV_per_atom": -0.228, "band_gap_with_spin_orbit_eV": 0.0, "states_at_fermi_level_with_spin_orbit_per_eV_per_atom": 0.38, "dimensions_of_bonding": 3, "is_polar": true, "nearest_neighbours_Å": {"Al–Sn": 2.81, "Ti–Sn": 2.85}, "neighbours": {"Ti1": "8 Sn (4 at 2.85, 2 at 2.97 and 2 at 3.26 Å) and 2 Al at 2.97 Å", "Ti2": "8 Sn (4 at 2.85, 2 at 2.97 and 2 at 3.25 Å) and 2 Al at 2.97 Å", "Al": "8 Sn (4 at 2.81, 2 at 3.30 and 2 at 3.38 Å) and 4 Ti at 2.97 Å [distorted cuboctahedron]", "Sn1": "6 Ti (4 at 2.85 and 2 at 3.26 Å), 4 Sn (2 at 2.93 and 2 at 3.36 Å) and 2 Al at 3.30 Å [distorted cuboctahedron]", "Sn2": "6 Ti (4 at 2.85 and 2 at 3.25 Å), 4 Sn (2 at 2.93 and 2 at 3.31 Å) and 2 Al at 3.38 Å [distorted cuboctahedron]", "Sn3": "4 Al at 2.81 Å, 4 Ti at 2.97 Å and 4 Sn (2 at 3.31 and 2 at 3.36 Å) [distorted cuboctahedron]"}, "shortest_distances_of_other_pairs_Å": {"Ti–Ti": 3.68, "Al–Al": 3.92}, "lowest_mixture_of_other_formulas": [{"formula": "Ti2Sn3", "space_group": "Cmce", "share_of_atoms": 0.694, "formation_energy_eV_per_atom": -0.303, "structure_is_from": "the Materials Project"}, {"formula": "TiAl3", "space_group": "I4/mmm", "share_of_atoms": 0.222, "formation_energy_eV_per_atom": -0.44}, {"formula": "Sn", "share_of_atoms": 0.083}], "energy_above_that_mixture_meV_per_atom": 79}, "structure": {"cell": {"a": 4.027, "b": 3.916, "c": 14.99}, "sites": [["Ti", "2a", 0, 0, 0], ["Ti", "2b", 0.5, 0, 0.2052], ["Al", "2a", 0, 0, 0.3512], ["Sn", "2a", 0, 0, 0.6743], ["Sn", "2b", 0.5, 0, 0.5321], ["Sn", "2b", 0.5, 0, 0.854]], "relaxed_in": "r²SCAN", "before_relaxation": {"source": "a guess, made by putting other elements into another crystal's structure, and relaxing or resizing it with learned potentials", "space_group": "Amm2", "cell": {"a": 4.016, "b": 3.929, "c": 14.948}, "sites": [["Ti", "2a", 0, 0, 0], ["Ti", "2b", 0.5, 0, 0.2033], ["Al", "2a", 0, 0, 0.3507], ["Sn", "2a", 0, 0, 0.6744], ["Sn", "2b", 0.5, 0, 0.5297], ["Sn", "2b", 0.5, 0, 0.8525]]}}, "notes_on_the_results": {"notes": ["The relaxed crystal is itself among the listed phases, one built by analogy with a form of Ti₂AlGe₃.", "No lower state came from starting with parallel or opposed spins. The first, coarse run had moments, which died in the relaxation."]}, "run_times": {"relaxation_and_ground_state": ["The learned potential PET-MAD, first guess at the structure, which DFT may not use (6 atoms): 12 s on 4 vCPUs (Intel Xeon).", "r²SCAN single point, 10 runs (6 atoms): from 8 s (72 k-points, spin-polarised) to 19 s (800 k-points) on 4 vCPUs (AMD EPYC), summing to 2.1 min.", "r²SCAN single point, 4 runs (12 atoms, spin-polarised, light settings): from 9 s (168 k-points) to 20 s (192 k-points) on 16 vCPUs (AMD EPYC), summing to 50 s.", "r²SCAN relaxation, 3 runs (6 atoms): from 11 s (800 k-points, 4 steps) to 20 s (336 k-points, spin-polarised, 6 steps) on 16 vCPUs (AMD EPYC), summing to 45 s.", "r²SCAN single point with band energies (6 atoms, 384 k-points, bands at 302 k-points): 7 s on 16 vCPUs (AMD EPYC).", "r²SCAN single point with density of states (6 atoms, 189 k-points, 1,512-point k-mesh for the density of states): 16 s on 4 vCPUs (AMD EPYC).", "r²SCAN+SOC single point with density of states (6 atoms, 189 k-points, 1,512-point k-mesh for the density of states): 18 s on 16 vCPUs (AMD EPYC).", "Together these used 42 vCPU-minutes."]}}